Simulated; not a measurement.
{"material": "Fd-3m ZnGa₂O₄(100) on Pnma CsPbBr₃(010)", "family": "junctions of semiconductors and insulators", "design": {"substrate": "CsPbBr3", "film": "ZnGa2O4", "fit": 1}, "method": "One abrupt interface between two stoichiometric slabs in vacuum, at 0 K, with the film strained to the substrate. Indices are on the axes of each space group's standard setting. Each crystal was relaxed beforehand in r²SCAN+rVV10 in VASP. The learned potential PET-MAD ranked its faces and endings, and with D3 chose the arrangement, and but for magnetic metals and some other magnets set the film's thinning and inner displacements and each slab's far face, which DFT holds as they are. r²SCAN+rVV10 in our DFT code (PAW, 480 eV, dipole correction) relaxed up to 6 Å on each side of the interface, and the same atoms of each slab alone, for up to three pairs of endings. The values are those of the pair with the highest work of separation less the cost of its two cuts, which is the potential's less what the bare slabs gain in DFT. A further search with PET-MAD and D3 then tried ZnGa₂O₄(100) ending in a chessboard of its tetrahedral cations, which needs a doubled cell. Its best pair of endings was relaxed in the same way, with its next if that was within 0.5 J/m², unless the potential put them over 1.5 J/m² behind the first search's best. They're ranked against single points of the first search's leading pair on that build, whose relaxed bare substrate they use where they share it. In that ranking the cuts' costs are from the bare slabs' DFT energies, with the potential's allowance for one face of a slab having relaxed more than the other. Any lead of under 0.4 J/m² then counts as a tie, as does one against a further pair that rests on the cost of a slab whose two faces are unlike. Band edges are those of the unstrained bulk crystals in HSE06, plus any spin–orbit shift, lined up by the atoms' potentials in each slab's middle, and followed to the interface along any field there. The spin–orbit shifts of CsPbBr₃ are HSE06's own, on that build. They're how far the whole zone's edges move, against the mean potential, when the coupling is turned on. The spin–orbit shifts of ZnGa₂O₄ are from r²SCAN in VASP. For ZnGa₂O₄, VASP's first run ended with a residual of over 0.02 in its density, so the shifts are a second's, which left the kinetic energy's density unmixed.", "check_against_measurements": {"summary": "The valence offsets were compared with published measurements on 103 pairs, whatever face was measured, and the conduction offsets on 40, many of them derived from measured gaps. They were 0.91 and 0.93 eV off (root mean square). Half of the valence offsets were within 0.38 eV, but 19 missed by over 1 eV, and the worst by 3.9 eV. Sorted afterwards, those with a face that is said to be made neutral by a partly filled plane, or with a warning of a field, did no better than predicting no change, and those with a gap of over 6 eV were about 1.2 eV off. The work and the dipole are unchecked. About a fifth of the library was added after this comparison: most of its magnets, ordered alloys and semimetals, every crystal of over 24 atoms, and those with Pr, Nd or a noble gas.", "properties": {"valence offset": {"bar": "missed, with a mean error in a change of 0.92 eV, against a bar of 0.35 and 1.76 for predicting no change", "least_change_taken_as_resolved": "0.95 eV"}, "conduction offset": {"bar": "missed, with a mean error in a change of 0.70 eV, against a bar of 0.35 and 1.42 for predicting no change", "least_change_taken_as_resolved": "0.95 eV"}}}, "known_limit": "Our DFT code often warns that a k-mesh, which is shifted off Γ, lacks the crystal's symmetry. For 107 bulk crystals with that warning, the HSE06 gaps were within 0.1 eV of VASP's. Its effect on the slabs is untested.", "warnings": ["Nothing tests how far the two crystals would react in time, or whether this interface could be grown. Other faces, endings or oxygen contents can give very different values."], "caution": "Some of these results are doubtful; see the notes after them.", "substrate": {"formula": "CsPbBr3", "space_group": "Pnma", "lattice_lengths_A": [8.429, 11.757, 7.938], "face": "(010)", "cells_in_the_ending": 1, "outer_planes_before_relaxing": "Br₂, Pb₂ at 0.4 Å, Br₂ at 0.8 Å", "on_the_relaxed_bare_face": "each element's outermost atom lies at a depth of 0.0 Å for Br, 0.2 Å for Pb and 3.1 Å for Cs", "hse06_gap_eV": 1.47, "r2scan_rvv10_gap_without_spin_orbit_coupling_eV": 2.34, "spin_orbit_coupling_included": true, "bare_ionisation_energy_eV": 5.86, "bare_electron_affinity_eV": 4.39}, "film": {"formula": "ZnGa2O4", "space_group": "Fd-3m", "lattice_lengths_A": [8.322, 8.322, 8.322], "face": "(100)", "cells_in_the_ending": 2, "outer_planes_before_relaxing": "Zn, Ga₄O₈ at 1.0 Å, Zn₂ at 2.1 Å", "on_the_relaxed_bare_face": "each element's outermost atom lies at a depth of 0.0 Å for Zn, 0.2 Å for O and 0.5 Å for Ga", "note": "The lattice lengths are the unstrained crystal's, and the bare levels the strained film's.", "hse06_gap_eV": 4.41, "r2scan_rvv10_gap_without_spin_orbit_coupling_eV": 3.21, "spin_orbit_coupling_included": true, "bare_ionisation_energy_eV": 7.65, "bare_electron_affinity_eV": 3.23}, "fit": "2 cells of ZnGa₂O₄(100) on 1 of CsPbBr₃(010), with [010] along [001], in 66.9 Å² and 166 atoms; the film is strained by +1.3% and −4.6% in the plane and +2.2% along its normal", "values": {"valence_offset_eV": -3.29, "conduction_offset_eV": -0.35, "work_of_separation_J_per_m2": 0.95, "shortest_distance_across_A": 2.3, "interface_dipole_eV": -1.5, "alignment": "staggered (type II), with the lower conduction edge in ZnGa₂O₄ and the higher valence edge in CsPbBr₃"}, "standard_errors": {"work_of_separation_J_per_m2": 0.15, "valence_offset_eV": 0.79, "conduction_offset_eV": 0.79, "interface_dipole_eV": 1.4, "shortest_distance_across_A": 0.03}, "definitions": {"valence_offset_eV": "The film's valence edge less the substrate's.", "conduction_offset_eV": "The film's conduction edge less the substrate's.", "work_of_separation_J_per_m2": "The energy to part the interface into two relaxed slabs, with the film still strained.", "shortest_distance_across_A": "The shortest distance between an atom of the substrate and one of the film.", "interface_dipole_eV": "How far joining raises the film's levels against the substrate's, from where a common vacuum level puts them.", "standard_errors": "Rough allowances for tied endings, a field in a slab, charge in r²SCAN's bands or a semimetal's gap on the k-mesh. They aren't statistical, and leave out the method's own error."}, "search": ["the learned potential PET-MAD, with D3's dispersion, relaxed 64 placings of 4 pairs of endings in its first search and 32 more in its further one, and has a work of separation of 0.98 J/m² for the reported placing", "CsPbBr₃ ends, before relaxing and in one cell of its face, in Br₂, Pb₂ at 0.4 Å, Br₂ at 0.8 Å", "ZnGa₂O₄(100) is made neutral by a partly filled outer plane, and ends, before relaxing and in 2 cells of its face, in Zn, Ga₄O₈ at 1.0 Å, Zn₂ at 2.1 Å"], "other_endings": null, "bonding": "shortest distance across 2.30 Å (Zn–Br, the film's atom first); contacts within 1.17 times their covalent radii and 0.7 Å of both atoms' shortest: Zn–Br 1.5 per nm² at 2.30 Å, Ga–Br 3.0 per nm² at 2.66–2.68 Å", "structure": {"cell_A": [[7.938, 0.0, 0.0], [0.0, 8.429, 0.0], [0.0, 0.0, 53.76]], "symbols": "Cs Cs Br Br Br Br Pb Pb Br Br Cs Cs Br Br Br Br Pb Pb Br Br Cs Cs Br Br Br Br Pb Pb Br Br Cs Cs Br Br Br Br Pb Pb Br Br Zn O O O O Ga Ga Ga Ga O O O O Zn Zn O O O O Ga Ga Ga Ga O O O O Zn Zn O O O O Ga Ga Ga Ga O O O O Zn Zn O O O O Ga Ga Ga Ga O O O O Zn Zn O O O O Ga Ga Ga Ga O O O O Zn Zn O O O O Ga Ga Ga Ga O O O O Zn Zn O O O O Ga Ga Ga Ga O O O O Zn Zn O O O O Ga Ga Ga Ga O O O O Zn Zn O O O O Ga Ga Ga Ga O O O O Zn", "substrate_atoms": 40, "positions_from_the_learned_potential_A": [[4.01, 7.87, 6.9], [7.91, 3.66, 6.9], [3.62, 4.26, 6.62], [0.33, 0.03, 6.62], [5.49, 1.66, 9.22], [6.42, 5.88, 9.23], [3.96, 4.21, 9.54], [0.01, 8.42, 9.54], [2.47, 6.78, 10.01], [1.5, 2.57, 10.01], [3.79, 0.58, 12.58], [0.18, 4.8, 12.58], [4.48, 4.18, 12.58], [7.43, 8.4, 12.58], [1.51, 2.56, 15.11], [2.46, 6.78, 15.11], [0.0, 0.0, 15.52], [3.97, 4.21, 15.52], [6.43, 5.87, 15.92], [5.48, 1.65, 15.92], [4.15, 7.85, 18.45], [7.76, 3.63, 18.45], [3.46, 4.25, 18.45], [0.51, 0.03, 18.45], [5.48, 1.65, 20.99], [6.43, 5.87, 20.99], [3.97, 4.21, 21.39], [0.0, 0.0, 21.39], [2.46, 6.78, 21.8], [1.51, 2.56, 21.8], [4.1, 0.27, 24.31], [0.04, 4.74, 24.3], [4.2, 4.33, 24.35], [7.7, 8.4, 24.24], [1.84, 2.22, 26.31], [2.14, 6.65, 26.97], [0.25, 0.47, 28.12], [3.58, 3.98, 27.49], [6.03, 6.63, 26.77], [6.13, 2.45, 26.97], [3.0, 3.33, 47.14], [3.87, 6.62, 46.82], [6.0, 4.18, 46.81], [0.01, 2.51, 46.81], [2.14, 0.07, 46.82], [7.84, 4.42, 46.55], [1.99, 6.63, 46.57], [4.02, 0.06, 46.57], [6.1, 2.27, 46.56], [4.15, 2.06, 46.79], [1.86, 4.62, 46.77], [0.1, 6.34, 46.52], [5.91, 0.34, 46.52], [5.01, 5.48, 45.76], [0.99, 1.2, 45.76], [1.97, 6.37, 44.61], [4.03, 0.32, 44.61], [5.91, 2.19, 44.6], [0.09, 4.5, 44.6], [2.0, 4.42, 44.47], [0.01, 6.53, 44.59], [6.0, 0.16, 44.59], [4.01, 2.27, 44.47], [6.0, 6.6, 44.43], [3.93, 4.27, 44.49], [2.08, 2.42, 44.49], [0.0, 0.09, 44.43], [3.0, 7.56, 43.46], [6.97, 3.35, 43.45], [3.94, 2.42, 42.52], [6.03, 0.07, 42.56], [7.92, 6.62, 42.55], [2.07, 4.27, 42.52], [0.02, 0.18, 42.44], [2.0, 2.28, 42.43], [4.0, 4.41, 42.43], [5.98, 6.51, 42.44], [4.04, 6.38, 42.3], [1.97, 0.31, 42.3], [0.08, 2.18, 42.3], [5.93, 4.52, 42.3], [4.99, 1.24, 41.37], [1.02, 5.45, 41.37], [1.97, 2.18, 40.43], [4.04, 4.51, 40.43], [5.93, 6.39, 40.43], [0.07, 0.3, 40.43], [2.01, 0.19, 40.31], [0.03, 2.29, 40.31], [5.98, 4.4, 40.31], [4.0, 6.51, 40.31], [6.03, 2.41, 40.18], [3.95, 0.07, 40.19], [2.06, 6.62, 40.18], [7.92, 4.29, 40.19], [3.0, 3.35, 39.24], [6.97, 7.56, 39.24], [3.95, 6.62, 38.3], [6.03, 4.29, 38.3], [7.92, 2.4, 38.3], [2.06, 0.07, 38.3], [0.03, 4.4, 38.18], [2.01, 6.51, 38.18], [4.0, 0.18, 38.18], [5.98, 2.29, 38.18], [4.04, 2.18, 38.06], [1.97, 4.51, 38.06], [0.07, 6.39, 38.06], [5.94, 0.3, 38.06], [4.99, 5.45, 37.12], [1.02, 1.24, 37.12], [1.97, 6.39, 36.17], [4.04, 0.3, 36.17], [5.93, 2.18, 36.17], [0.07, 4.51, 36.17], [2.01, 4.4, 36.05], [0.03, 6.51, 36.05], [5.98, 0.19, 36.05], [4.0, 2.29, 36.05], [6.03, 6.62, 35.93], [3.95, 4.29, 35.93], [2.06, 2.41, 35.93], [7.92, 0.07, 35.93], [3.0, 7.56, 34.99], [6.97, 3.35, 34.99], [3.95, 2.41, 34.05], [6.03, 0.07, 34.04], [7.92, 6.63, 34.05], [2.06, 4.28, 34.05], [0.03, 0.19, 33.95], [2.01, 2.29, 33.93], [3.99, 4.4, 33.94], [5.98, 6.51, 33.95], [4.04, 6.39, 33.81], [1.96, 0.3, 33.8], [0.07, 2.17, 33.8], [5.93, 4.52, 33.82], [5.0, 1.26, 32.9], [1.04, 5.47, 32.9], [1.96, 2.17, 31.91], [4.05, 4.51, 31.92], [5.93, 6.38, 31.93], [0.08, 0.3, 31.92], [2.0, 0.17, 31.8], [0.02, 2.27, 31.79], [5.98, 4.39, 31.84], [3.99, 6.5, 31.82], [6.02, 2.43, 31.68], [3.95, 0.08, 31.74], [2.07, 6.61, 31.67], [0.0, 4.27, 31.75], [3.0, 3.33, 30.75], [6.98, 7.56, 30.8], [4.01, 6.68, 29.79], [6.09, 4.33, 29.79], [7.89, 2.44, 29.76], [2.11, 0.02, 29.75], [0.14, 4.4, 29.83], [2.01, 6.48, 29.66], [4.03, 0.28, 29.82], [5.95, 2.31, 29.68], [4.05, 2.19, 29.5], [2.0, 4.54, 29.5], [0.06, 6.34, 29.6], [5.93, 0.34, 29.6], [5.57, 5.96, 28.92]], "relaxed_positions_A": [[4.01, 7.87, 6.9], [7.91, 3.66, 6.9], [3.62, 4.26, 6.62], [0.33, 0.03, 6.62], [5.49, 1.66, 9.22], [6.42, 5.88, 9.23], [3.96, 4.21, 9.54], [0.01, 8.42, 9.54], [2.47, 6.78, 10.01], [1.5, 2.57, 10.01], [3.79, 0.58, 12.58], [0.18, 4.8, 12.58], [4.48, 4.18, 12.58], [7.43, 8.4, 12.58], [1.51, 2.56, 15.11], [2.46, 6.78, 15.11], [0.0, 0.0, 15.52], [3.97, 4.21, 15.52], [6.43, 5.87, 15.92], [5.48, 1.65, 15.92], [4.15, 7.85, 18.45], [7.76, 3.63, 18.45], [3.46, 4.25, 18.45], [0.51, 0.03, 18.45], [5.48, 1.65, 20.99], [6.43, 5.87, 20.99], [3.97, 4.21, 21.39], [0.0, 0.0, 21.39], [2.46, 6.78, 21.8], [1.51, 2.56, 21.8], [4.07, 0.36, 24.22], [0.05, 4.78, 24.22], [4.17, 4.34, 24.44], [7.69, 8.44, 24.28], [1.83, 2.25, 26.35], [2.13, 6.67, 26.99], [0.26, 0.49, 28.11], [3.64, 4.05, 27.35], [6.02, 6.64, 26.77], [6.13, 2.44, 27.0], [2.99, 3.33, 47.14], [3.87, 6.61, 46.82], [6.0, 4.17, 46.8], [0.01, 2.5, 46.8], [2.14, 0.06, 46.82], [7.84, 4.41, 46.55], [1.99, 6.62, 46.56], [4.02, 0.05, 46.57], [6.1, 2.26, 46.55], [4.15, 2.05, 46.79], [1.86, 4.62, 46.76], [0.1, 6.33, 46.52], [5.91, 0.33, 46.52], [5.01, 5.47, 45.76], [0.99, 1.19, 45.76], [1.97, 6.36, 44.6], [4.03, 0.32, 44.61], [5.91, 2.18, 44.6], [0.09, 4.5, 44.6], [2.0, 4.41, 44.47], [0.0, 6.52, 44.58], [6.0, 0.15, 44.58], [4.01, 2.26, 44.46], [6.0, 6.59, 44.43], [3.93, 4.26, 44.49], [2.08, 2.41, 44.49], [0.0, 0.08, 44.43], [3.0, 7.55, 43.46], [6.97, 3.34, 43.45], [3.94, 2.41, 42.52], [6.02, 0.06, 42.55], [7.92, 6.61, 42.55], [2.07, 4.26, 42.52], [0.02, 0.17, 42.43], [2.0, 2.28, 42.42], [4.0, 4.4, 42.42], [5.98, 6.5, 42.43], [4.04, 6.38, 42.3], [1.97, 0.3, 42.3], [0.08, 2.17, 42.3], [5.93, 4.51, 42.3], [4.99, 1.23, 41.36], [1.02, 5.45, 41.36], [1.96, 2.17, 40.42], [4.04, 4.5, 40.42], [5.93, 6.39, 40.42], [0.07, 0.29, 40.42], [2.01, 0.18, 40.3], [0.03, 2.28, 40.3], [5.98, 4.39, 40.3], [3.99, 6.5, 40.3], [6.02, 2.4, 40.18], [3.95, 0.06, 40.18], [2.06, 6.61, 40.18], [7.92, 4.28, 40.18], [3.0, 3.34, 39.24], [6.97, 7.55, 39.24], [3.95, 6.61, 38.3], [6.02, 4.28, 38.3], [7.92, 2.4, 38.3], [2.06, 0.06, 38.3], [0.03, 4.39, 38.17], [2.01, 6.5, 38.17], [3.99, 0.18, 38.17], [5.98, 2.28, 38.17], [4.04, 2.17, 38.06], [1.96, 4.5, 38.05], [0.07, 6.39, 38.06], [5.93, 0.29, 38.05], [4.99, 5.45, 37.11], [1.02, 1.23, 37.11], [1.96, 6.39, 36.17], [4.04, 0.29, 36.17], [5.93, 2.17, 36.17], [0.07, 4.5, 36.17], [2.01, 4.39, 36.05], [0.03, 6.5, 36.05], [5.98, 0.18, 36.05], [3.99, 2.28, 36.05], [6.02, 6.61, 35.93], [3.95, 4.28, 35.93], [2.06, 2.4, 35.93], [7.92, 0.06, 35.93], [3.0, 7.55, 34.99], [6.97, 3.34, 34.99], [3.95, 2.4, 34.05], [6.03, 0.06, 34.05], [7.92, 6.62, 34.05], [2.06, 4.27, 34.05], [0.03, 0.18, 33.94], [2.01, 2.28, 33.92], [3.99, 4.39, 33.93], [5.98, 6.5, 33.94], [4.04, 6.38, 33.81], [1.96, 0.29, 33.8], [0.07, 2.16, 33.8], [5.93, 4.51, 33.82], [5.0, 1.25, 32.89], [1.04, 5.47, 32.89], [1.96, 2.16, 31.91], [4.04, 4.5, 31.92], [5.93, 6.38, 31.94], [0.08, 0.29, 31.93], [2.0, 0.17, 31.79], [0.02, 2.26, 31.78], [5.98, 4.38, 31.83], [3.99, 6.49, 31.82], [6.02, 2.42, 31.69], [3.95, 0.07, 31.75], [2.07, 6.61, 31.67], [-0.01, 4.26, 31.76], [3.0, 3.32, 30.7], [6.98, 7.56, 30.8], [4.02, 6.67, 29.8], [6.09, 4.33, 29.8], [7.89, 2.44, 29.77], [2.11, 0.02, 29.77], [0.13, 4.4, 29.84], [2.01, 6.48, 29.65], [4.04, 0.27, 29.82], [5.95, 2.31, 29.67], [4.06, 2.17, 29.53], [1.99, 4.55, 29.53], [0.05, 6.34, 29.61], [5.94, 0.33, 29.61], [5.6, 5.98, 28.93]], "largest_force_eV_per_A": 0.057}, "notes_on_the_results": {"warnings": ["Alone, the slab of CsPbBr₃ carries a field, by which its bare levels were moved 0.14 eV.", "ZnGa₂O₄'s bare levels, and so the dipole, are those of its partly filled plane, and may be far from a real surface's. So may the line-up, where the crystals hardly bond.", "The joined cell has rearranged, moving an atom of Br in CsPbBr₃ by 1.3 Å, and another search could end elsewhere.", "The calculated cell of CsPbBr₃ differs in shape from its measured one by over 5%, so the fit and the strains may not be the real crystal's.", "Another arrangement ties with the reported one, so its values could have come first.", "The comparison with measurements was made on an earlier build than this pair's runs, and wasn't repeated on theirs.", "The comparison with measurements had no search of the whole zone, and took every spin–orbit shift from r²SCAN, so it doesn't test how the edges of CsPbBr₃ are found here."], "why_null": "Values of other_endings that aren't known to be sound are left out."}, "run_times": ["structure search with the learned potential PET-MAD and D3 (166 atoms): 866 s on 16 vCPUs (AMD EPYC).", "r²SCAN+rVV10 potentials and edges of a bulk crystal in our DFT code, 2 runs (14 to 20 atoms): 4 to 8 s each on 16 vCPUs (AMD EPYC).", "HSE06 band edges of a bulk crystal in our DFT code (20 atoms): 24 s on 60 vCPUs (AMD EPYC).", "HSE06 band edges of a bulk crystal in our DFT code (14 atoms): 18 s on 16 vCPUs (Intel Xeon).", "r²SCAN+rVV10 relaxation of a slab in our DFT code, 7 runs (40 to 166 atoms): 32 to 981 s each on 16 vCPUs (AMD EPYC, Intel Xeon).", "r²SCAN+rVV10 single point of a slab in our DFT code, 3 runs (166 atoms): 137 to 277 s each on 60 vCPUs (Intel Xeon).", "r²SCAN+rVV10 single point of a slab in our DFT code, 4 runs (40 to 126 atoms): 29 to 151 s each on 16 vCPUs (AMD EPYC, Intel Xeon).", "structure search with the learned potential PET-MAD and D3 (166 atoms): 704 s on 16 vCPUs (AMD EPYC).", "r²SCAN+rVV10 single point of a slab in our DFT code, 3 runs (166 atoms): 151 to 526 s each on 32 vCPUs (Intel Xeon).", "r²SCAN+rVV10 single point of a slab in our DFT code, 2 runs (40 atoms): 50 to 55 s each on 8 vCPUs (AMD EPYC).", "r²SCAN+rVV10 single point of a slab in our DFT code, 2 runs (126 atoms): 249 to 352 s each on 16 vCPUs (Intel Xeon).", "potentials and band edges of a bulk crystal in our DFT code, in r²SCAN+rVV10, 2 runs (14 to 20 atoms): 6 to 8 s each on 16 vCPUs (AMD EPYC, Intel Xeon).", "r²SCAN+rVV10 relaxation of a slab in our DFT code, 3 runs (126 to 166 atoms): 95 to 587 s each on 16 vCPUs (Intel Xeon).", "energies of bare slabs, with their faces cut and relaxed, in the learned potential PET-MAD with D3, 2 runs (126 atoms): 111 to 113 s each on 4 vCPUs (AMD EPYC).", "r²SCAN+rVV10 relaxation of a slab in our DFT code (40 atoms): 99 s on 8 vCPUs (Intel Xeon).", "HSE06 band edges of CsPbBr₃, at listed points and over the zone, in our DFT code (20 atoms): 19 s on 16 vCPUs (AMD EPYC).", "HSE06 band edges of CsPbBr₃ over the zone, without and with spin–orbit coupling, each started from r²SCAN, in our DFT code (20 atoms): 194 s on 16 vCPUs (Intel Xeon).", "HSE06 band edges of ZnGa₂O₄, at listed points and over the zone, in our DFT code (14 atoms): 19 s on 16 vCPUs (AMD EPYC)."]}